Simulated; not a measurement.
{"material": "CrB on 4H-SiC(000-1)", "family": "contacts to silicon carbide", "design": {"semiconductor": "4H-SiC", "face": "(000-1)", "contact": "CrB"}, "name": "CrB on 4H-SiC(000-1)", "semiconductor": "4H-SiC", "semiconductor_face": "(000-1)", "contact": "CrB", "contact_structure": "relaxed from COD 9008948", "contact_space_group": "Cmcm", "spin": "none, so any magnetic order is left out", "terminating_element": null, "segregated_element": null, "method": "Periodic cells of alternating semiconductor and contact, each with two interfaces and its own orientation of the contact, which takes the strain. The learned potential PET-MAD chose each cell's endings and arrangement. Our DFT code then relaxed all but the semiconductor's middle in r²SCAN (PAW, 480 eV). A barrier joins r²SCAN's Fermi level to the bulk's HSE06 band edges through the electrostatic potential in that middle, with spin–orbit coupling in the valence edge. It is the named face's, and the interface energy is the mean of that face's and the opposite one's. The interface energy is against the bulk semiconductor and the strained contact, whose strain energy is the learned potential's, at the chemical potentials given, which are in the middle of any range that is left free, and against the pure element for any added atoms. That with no reservoir has each cell at the potentials that favour it least, of those that the two crystals allow. A relaxation has settled once its forces are under 0.12 eV/Å and the next step promises under 0.03 eV, or once they are under 0.35 eV/Å and two steps have gained under 0.03 eV.", "check_against_measurements": {"summary": "This method failed its comparison with measurements on such contacts. Against 8 published barriers of cleanly laid or reacted contacts on bare 6H-SiC, it was 0.39 eV off (root mean square), and 0.18 eV too high on average. Seven more, on oxygen-covered 3C-SiC, were 0.71 eV too low. Over all 15, the difference between two contacts was 0.51 eV off, which is worse than the 0.41 eV of predicting none, and had the right sign in only 12 of 23 pairs that differ by 0.2 eV or more. Most compounds, and interface energies, are unchecked. The calculated gaps are 0.11 to 0.14 eV under the measured ones in Hara's thesis (Kyoto University). So these values are this method's, and aren't known to be a real contact's.", "properties": {}}, "notes": ["on this polar face the barrier is rough, as the potential's slope in the semiconductor's middle is followed in a straight line to the face", "every interface is clean and at 0 K; the search lets the outer 3 to 4 Å of each crystal mix, which for a reactive metal can take up most or all of the contact, as that may be only 11 Å thick", "the search is short and can miss the lowest arrangement, and the barriers have no image lowering or band bending", "the k-mesh is shifted to leave out the zone's centre, so states at a band's very edge aren't sampled; a negative barrier means that the Fermi level lies in the band, and its size is rough", "VASP supplied the band edges' small steps from the k-mesh to the true extrema, and the spin–orbit shift", "the search could add or remove outer atoms, so the element that meets the contact needn't be the one that usually ends this face"], "electron_barrier_eV": 1.01, "hole_barrier_eV": 2.13, "hse06_band_gap_eV": 3.14, "interface_energy_J_per_m2": 3.08, "interface_energy_with_no_reservoir_J_per_m2": 3.54, "values_are": "means over the cells", "cells_without_a_result": 0, "barrier_standard_error_eV": 0.19, "barrier_standard_error_is": "from the 0.27 eV by which such a contact's cells usually scatter", "chemical_potentials_against_the_elements_eV": {"Si": -0.36, "C": -0.36, "Cr": -0.54, "B": -0.54}, "cells": [{"contact_face": "(001)", "contact_strains_percent": [-1.2, -2.4], "area_angstrom2": 65.5, "formula": "C64B53Cr54Si72", "electron_barrier_eV": 1.05, "hole_barrier_eV": 2.09, "interface_energy_J_per_m2": 3.03, "rough_electron_barrier_at_the_opposite_face_eV": 1.28, "k_mesh": [4, 4, 1], "largest_force_eV_per_angstrom": 0.128, "relaxation_settled": true, "thickest_mixed_layer_angstrom": 0.0, "contact_atoms": 107, "contact_atoms_over_3.6_angstrom_from_the_semiconductors": 68, "structure_from_the_learned_potential": {"lattice_angstrom": [[6.152, 5.327, 0.0], [-6.152, 5.327, 0.0], [-1.146, -1.953, 35.301]], "species": ["Cr", "B", "Cr", "B", "Cr", "Cr", "B", "B", "Cr", "B", "Cr", "B", "Cr", "Cr", "Cr", "Cr", "B", "Cr", "B", "Cr", "B", "B", "B", "B", "Cr", "B", "B", "B", "Cr", "Cr", "B", "B", "Cr", "Cr", "B", "Cr", "Si", "Si", "Si", "Si", "Si", "Si", "Si", "Si", "C", "C", "C", "C", "C", "C", "C", "C", "Si", "Si", "Si", "Si", "Si", "Si", "Si", "Si", "C", "C", "C", "C", "C", "C", "C", "C", "Si", "Si", "Si", "Si", "Si", "Si", "Si", "Si", "C", "C", "C", "C", "C", "C", "C", "C", "Si", "Si", "Si", "Si", "Si", "Si", "Si", "Si", "C", "C", "C", "C", "C", "C", "C", "C", "Si", "Si", "Si", "Si", "Si", "Si", "Si", "Si", "C", "C", "C", "C", "C", "C", "C", "C", "Si", "Si", "Si", "Si", "Si", "Si", "Si", "Si", "C", "C", "C", "C", "C", "C", "C", "C", "Si", "Si", "Si", "Si", "Si", "Si", "Si", "Si", "C", "C", "C", "C", "C", "C", "C", "C", "Si", "Si", "Si", "Si", "Si", "Si", "Si", "Si", "C", "C", "C", "C", "C", "C", "C", "C", "Si", "Si", "Si", "Si", "Si", "Si", "Si", "Si", "B", "Cr", "B", "B", "Cr", "Cr", "B", "Cr", "Cr", "B", "Cr", "B", "B", "B", "B", "B", "B", "Cr", "Cr", "Cr", "Cr", "Cr", "Cr", "B", "B", "B", "Cr", "B", "Cr", "B", "Cr", "B", "Cr", "Cr", "Cr", "B", "B", "B", "B", "B", "B", "Cr", "Cr", "Cr", "Cr", "Cr", "Cr", "B", "B", "B", "B", "B", "B", "Cr", "Cr", "Cr", "Cr", "Cr", "Cr", "B", "B", "B", "B", "B", "B", "Cr", "Cr", "Cr", "Cr", "Cr", "Cr"], "cartesian_positions_angstrom": [[-1.574, 8.797, -15.31], [3.579, 5.37, -15.29], [1.512, 6.142, -15.283], [2.547, 2.689, -15.285], [0.477, 3.468, -15.279], [-0.543, 0.808, -15.276], [-0.499, 5.373, -15.274], [-1.536, 2.706, -15.273], [-2.59, 6.129, -15.269], [0.529, 8.039, -15.266], [-3.61, 3.48, -15.26], [-4.607, 5.366, -15.255], [2.468, 4.235, -13.869], [3.502, 6.925, -13.86], [-1.601, 4.282, -13.852], [-0.568, 6.942, -13.84], [4.507, 5.051, -13.822], [1.437, 1.569, -13.816], [-2.693, 7.669, -13.817], [0.432, 9.577, -13.815], [0.469, 5.008, -13.779], [-0.59, 2.359, -13.778], [1.493, 7.679, -13.751], [-3.666, 5.025, -13.728], [-1.54, 8.778, -12.579], [-1.584, 2.721, -12.432], [-0.48, 5.38, -12.423], [3.496, 5.308, -12.409], [-2.492, 6.207, -12.362], [-0.596, 0.786, -12.355], [0.542, 8.054, -12.349], [2.484, 2.701, -12.342], [0.467, 3.451, -12.288], [-3.562, 3.518, -12.272], [-4.668, 5.382, -12.277], [1.53, 6.138, -12.26], [-1.535, 2.657, -10.452], [-0.056, 5.328, -10.442], [3.131, 5.27, -10.419], [1.423, 7.968, -10.381], [1.654, 2.626, -10.363], [-1.538, 8.075, -10.36], [-3.202, 5.314, -10.347], [-6.021, 5.282, -10.322], [0.007, 3.55, -9.869], [1.524, 6.184, -9.859], [-1.588, 6.237, -9.859], [4.656, 6.215, -9.856], [-3.112, 3.516, -9.852], [3.086, 3.576, -9.644], [0.009, 8.886, -9.633], [-4.602, 6.238, -9.606], [0.01, 3.55, -7.925], [1.531, 6.199, -7.924], [-3.095, 3.539, -7.914], [-1.563, 6.224, -7.911], [4.64, 6.217, -7.908], [3.085, 3.569, -7.812], [0.004, 8.885, -7.802], [-4.603, 6.23, -7.782], [-1.546, 4.433, -7.319], [3.074, 7.091, -7.309], [-0.005, 7.083, -7.275], [1.521, 4.447, -7.259], [-0.009, 1.797, -7.247], [-4.596, 4.436, -7.221], [4.621, 4.466, -7.219], [-3.059, 7.117, -7.211], [-0.008, 1.786, -5.348], [1.529, 4.446, -5.355], [-4.606, 4.435, -5.336], [-3.066, 7.107, -5.331], [4.615, 4.453, -5.335], [3.075, 7.102, -5.374], [-1.539, 4.438, -5.379], [-0.001, 7.092, -5.361], [-4.616, 6.218, -4.722], [3.072, 3.56, -4.721], [-3.067, 3.547, -4.732], [-1.534, 6.206, -4.725], [-0.0, 8.873, -4.725], [4.609, 6.225, -4.721], [-0.005, 3.559, -4.728], [1.541, 6.218, -4.731], [-4.614, 6.215, -2.832], [3.076, 3.552, -2.832], [-3.076, 3.552, -2.832], [-1.538, 6.215, -2.832], [0.0, 8.879, -2.832], [4.614, 6.215, -2.832], [0.0, 3.552, -2.832], [1.538, 6.215, -2.832], [-3.076, 5.327, -2.209], [-1.538, 7.991, -2.209], [-1.538, 2.664, -2.209], [0.0, 5.327, -2.209], [1.538, 7.991, -2.209], [0.0, 0.0, -2.209], [1.538, 2.664, -2.209], [3.076, 5.327, -2.209], [-3.076, 5.327, -0.315], [-1.538, 7.991, -0.315], [-1.538, 2.664, -0.315], [0.0, 5.327, -0.315], [1.538, 7.991, -0.315], [0.0, 0.0, -0.315], [1.538, 2.664, -0.315], [3.076, 5.327, -0.315], [-4.614, 6.215, 0.315], [3.076, 3.552, 0.315], [-3.076, 3.552, 0.315], [-1.538, 6.215, 0.315], [0.0, 8.879, 0.315], [4.614, 6.215, 0.315], [0.0, 3.552, 0.315], [1.538, 6.215, 0.315], [-4.614, 6.215, 2.203], [3.076, 3.552, 2.203], [-3.076, 3.552, 2.203], [-1.538, 6.215, 2.203], [0.0, 8.879, 2.203], [4.614, 6.215, 2.203], [0.0, 3.552, 2.203], [1.538, 6.215, 2.203], [0.0, 1.776, 2.826], [1.538, 4.44, 2.826], [-4.614, 4.44, 2.826], [-3.076, 7.103, 2.826], [4.614, 4.44, 2.826], [3.076, 7.103, 2.826], [-1.538, 4.44, 2.826], [0.0, 7.103, 2.826], [-0.013, 1.764, 4.745], [1.535, 4.429, 4.72], [-4.612, 4.446, 4.708], [-3.09, 7.108, 4.715], [4.596, 4.448, 4.742], [3.096, 7.098, 4.714], [-1.523, 4.438, 4.699], [0.01, 7.112, 4.692], [-4.622, 6.211, 5.376], [3.059, 3.544, 5.398], [-3.06, 3.555, 5.314], [-1.532, 6.227, 5.293], [-0.005, 8.888, 5.332], [4.605, 6.21, 5.447], [-0.0, 3.54, 5.379], [1.553, 6.215, 5.314], [-1.525, 6.233, 7.131], [1.568, 6.217, 7.166], [-3.036, 3.564, 7.167], [-0.007, 8.893, 7.192], [-4.625, 6.195, 7.268], [-0.009, 3.531, 7.28], [3.037, 3.531, 7.306], [4.597, 6.214, 7.418], [1.555, 8.014, 7.724], [0.013, 5.369, 7.737], [-3.031, 5.34, 7.766], [-1.519, 7.974, 7.824], [0.02, 10.603, 7.963], [-1.566, 2.71, 7.965], [1.504, 2.608, 7.975], [3.006, 5.297, 7.976], [1.651, 8.1, 9.534], [0.121, 5.551, 9.552], [-2.728, 5.291, 9.585], [-1.49, 7.89, 9.686], [0.101, 10.405, 9.911], [2.61, 5.12, 9.916], [1.314, 2.396, 9.937], [-1.612, 3.123, 9.938], [0.293, 8.673, 11.163], [-3.834, 4.163, 11.205], [-4.76, 6.072, 11.211], [2.456, 3.472, 11.23], [-2.79, 6.86, 11.255], [4.448, 4.229, 11.257], [3.526, 6.237, 11.263], [0.416, 4.17, 11.276], [1.376, 6.772, 11.275], [-0.742, 6.063, 11.3], [-0.588, 1.554, 11.331], [1.3, 8.376, 12.687], [-0.743, 3.1, 12.698], [-3.82, 5.706, 12.695], [3.385, 3.077, 12.707], [4.402, 5.755, 12.71], [0.281, 5.715, 12.726], [3.376, 7.651, 12.763], [0.306, 10.283, 12.765], [-0.716, 7.628, 12.769], [1.336, 2.306, 12.785], [2.362, 4.971, 12.793], [-1.757, 4.98, 12.793], [-1.66, 3.417, 14.176], [0.387, 8.737, 14.183], [-4.74, 6.071, 14.186], [-3.743, 4.174, 14.185], [3.469, 6.096, 14.189], [-0.659, 1.526, 14.189], [2.448, 3.417, 14.193], [-2.717, 6.836, 14.193], [-0.641, 6.075, 14.198], [4.466, 4.188, 14.196], [1.391, 6.846, 14.198], [0.367, 4.179, 14.205], [1.322, 8.392, 15.649], [-3.804, 5.723, 15.646], [4.404, 5.735, 15.649], [3.378, 3.065, 15.649], [-0.726, 3.064, 15.649], [0.299, 5.729, 15.656], [3.399, 7.634, 15.652], [-1.73, 4.962, 15.655], [0.319, 10.292, 15.65], [-0.705, 7.63, 15.653], [1.348, 2.301, 15.649], [2.376, 4.97, 15.652], [0.384, 8.744, 17.111], [-4.745, 6.078, 17.106], [3.461, 6.085, 17.109], [2.434, 3.419, 17.106], [-1.666, 3.418, 17.111], [-0.642, 6.084, 17.113], [4.463, 4.183, 17.108], [-0.662, 1.517, 17.115], [1.389, 6.847, 17.113], [0.363, 4.182, 17.114], [-3.739, 4.178, 17.108], [-2.716, 6.844, 17.104], [1.325, 8.393, 18.575], [-3.804, 5.721, 18.562], [4.4, 5.727, 18.568], [3.376, 3.066, 18.56], [-0.723, 3.065, 18.568], [0.305, 5.735, 18.572], [3.4, 7.632, 18.569], [-1.726, 4.969, 18.57], [0.319, 10.287, 18.565], [-0.702, 7.633, 18.572], [1.346, 2.297, 18.558], [2.375, 4.969, 18.564]]}, "structure_relaxed_in_r2scan": {"lattice_angstrom": [[6.152, 5.327, 0.0], [-6.152, 5.327, 0.0], [-1.289, -1.828, 35.42]], "species": ["Cr", "B", "Cr", "B", "Cr", "Cr", "B", "B", "Cr", "B", "Cr", "B", "Cr", "Cr", "Cr", "Cr", "B", "Cr", "B", "Cr", "B", "B", "B", "B", "Cr", "B", "B", "B", "Cr", "Cr", "B", "B", "Cr", "Cr", "B", "Cr", "Si", "Si", "Si", "Si", "Si", "Si", "Si", "Si", "C", "C", "C", "C", "C", "C", "C", "C", "Si", "Si", "Si", "Si", "Si", "Si", "Si", "Si", "C", "C", "C", "C", "C", "C", "C", "C", "Si", "Si", "Si", "Si", "Si", "Si", "Si", "Si", "C", "C", "C", "C", "C", "C", "C", "C", "Si", "Si", "Si", "Si", "Si", "Si", "Si", "Si", "C", "C", "C", "C", "C", "C", "C", "C", "Si", "Si", "Si", "Si", "Si", "Si", "Si", "Si", "C", "C", "C", "C", "C", "C", "C", "C", "Si", "Si", "Si", "Si", "Si", "Si", "Si", "Si", "C", "C", "C", "C", "C", "C", "C", "C", "Si", "Si", "Si", "Si", "Si", "Si", "Si", "Si", "C", "C", "C", "C", "C", "C", "C", "C", "Si", "Si", "Si", "Si", "Si", "Si", "Si", "Si", "C", "C", "C", "C", "C", "C", "C", "C", "Si", "Si", "Si", "Si", "Si", "Si", "Si", "Si", "B", "Cr", "B", "B", "Cr", "Cr", "B", "Cr", "Cr", "B", "Cr", "B", "B", "B", "B", "B", "B", "Cr", "Cr", "Cr", "Cr", "Cr", "Cr", "B", "B", "B", "Cr", "B", "Cr", "B", "Cr", "B", "Cr", "Cr", "Cr", "B", "B", "B", "B", "B", "B", "Cr", "Cr", "Cr", "Cr", "Cr", "Cr", "B", "B", "B", "B", "B", "B", "Cr", "Cr", "Cr", "Cr", "Cr", "Cr", "B", "B", "B", "B", "B", "B", "Cr", "Cr", "Cr", "Cr", "Cr", "Cr"], "cartesian_positions_angstrom": [[-1.455, 8.686, -15.38], [3.692, 5.259, -15.351], [1.617, 6.027, -15.345], [2.66, 2.589, -15.356], [0.585, 3.365, -15.335], [-0.431, 0.701, -15.353], [-0.381, 5.258, -15.33], [-1.421, 2.598, -15.336], [-2.481, 6.02, -15.343], [0.655, 7.919, -15.329], [-3.503, 3.368, -15.332], [-4.493, 5.25, -15.333], [2.58, 4.128, -13.915], [3.611, 6.803, -13.919], [-1.515, 4.169, -13.917], [-0.469, 6.84, -13.917], [4.587, 4.924, -13.877], [1.546, 1.457, -13.886], [-2.607, 7.56, -13.884], [0.538, 9.467, -13.891], [0.568, 4.919, -13.801], [-0.502, 2.273, -13.841], [1.6, 7.566, -13.78], [-3.57, 4.9, -13.804], [-1.448, 8.635, -12.646], [-1.469, 2.584, -12.448], [-0.401, 5.286, -12.447], [3.613, 5.209, -12.414], [-2.415, 6.09, -12.489], [-0.442, 0.656, -12.562], [0.627, 7.965, -12.383], [2.598, 2.603, -12.374], [0.567, 3.35, -12.406], [-3.445, 3.432, -12.312], [-4.527, 5.27, -12.352], [1.635, 6.057, -12.283], [-1.528, 2.607, -10.443], [-0.059, 5.305, -10.446], [3.146, 5.276, -10.401], [1.431, 7.972, -10.39], [1.648, 2.629, -10.374], [-1.526, 8.062, -10.389], [-3.178, 5.322, -10.381], [-6.089, 5.318, -10.355], [0.005, 3.532, -9.844], [1.523, 6.175, -9.856], [-1.568, 6.23, -9.82], [4.624, 6.211, -9.727], [-3.099, 3.514, -9.856], [3.092, 3.564, -9.662], [0.011, 8.898, -9.657], [-4.608, 6.23, -9.648], [0.009, 3.54, -7.914], [1.533, 6.194, -7.919], [-3.092, 3.537, -7.915], [-1.557, 6.22, -7.904], [4.622, 6.213, -7.86], [3.088, 3.558, -7.825], [0.006, 8.887, -7.821], [-4.606, 6.222, -7.812], [-1.544, 4.43, -7.302], [3.062, 7.097, -7.276], [0.0, 7.085, -7.269], [1.527, 4.439, -7.255], [-0.004, 1.787, -7.232], [-4.596, 4.436, -7.222], [4.62, 4.451, -7.206], [-3.066, 7.107, -7.214], [-0.002, 1.782, -5.346], [1.531, 4.441, -5.357], [-4.604, 4.436, -5.341], [-3.066, 7.101, -5.338], [4.618, 4.442, -5.334], [3.069, 7.103, -5.364], [-1.538, 4.433, -5.377], [0.0, 7.09, -5.363], [-4.614, 6.217, -4.715], [3.072, 3.554, -4.716], [-3.069, 3.549, -4.723], [-1.534, 6.205, -4.721], [0.004, 8.87, -4.719], [4.61, 6.221, -4.719], [-0.003, 3.556, -4.722], [1.538, 6.215, -4.723], [-4.614, 6.215, -2.832], [3.076, 3.552, -2.832], [-3.076, 3.552, -2.832], [-1.538, 6.215, -2.832], [0.0, 8.879, -2.832], [4.614, 6.215, -2.832], [0.0, 3.552, -2.832], [1.538, 6.215, -2.832], [-3.076, 5.327, -2.209], [-1.538, 7.991, -2.209], [-1.538, 2.664, -2.209], [0.0, 5.327, -2.209], [1.538, 7.991, -2.209], [0.0, 0.0, -2.209], [1.538, 2.664, -2.209], [3.076, 5.327, -2.209], [-3.076, 5.327, -0.315], [-1.538, 7.991, -0.315], [-1.538, 2.664, -0.315], [0.0, 5.327, -0.315], [1.538, 7.991, -0.315], [0.0, 0.0, -0.315], [1.538, 2.664, -0.315], [3.076, 5.327, -0.315], [-4.614, 6.215, 0.315], [3.076, 3.552, 0.315], [-3.076, 3.552, 0.315], [-1.538, 6.215, 0.315], [0.0, 8.879, 0.315], [4.614, 6.215, 0.315], [0.0, 3.552, 0.315], [1.538, 6.215, 0.315], [-4.614, 6.215, 2.203], [3.076, 3.552, 2.203], [-3.076, 3.552, 2.203], [-1.538, 6.215, 2.203], [0.0, 8.879, 2.203], [4.614, 6.215, 2.203], [0.0, 3.552, 2.203], [1.538, 6.215, 2.203], [0.0, 1.776, 2.826], [1.538, 4.44, 2.826], [-4.614, 4.44, 2.826], [-3.076, 7.103, 2.826], [4.614, 4.44, 2.826], [3.076, 7.103, 2.826], [-1.538, 4.44, 2.826], [0.0, 7.103, 2.826], [-0.018, 1.763, 4.742], [1.54, 4.432, 4.727], [-4.618, 4.447, 4.714], [-3.092, 7.108, 4.723], [4.595, 4.442, 4.746], [3.09, 7.098, 4.718], [-1.529, 4.438, 4.701], [0.006, 7.11, 4.699], [-4.63, 6.215, 5.37], [3.061, 3.542, 5.41], [-3.066, 3.555, 5.306], [-1.537, 6.226, 5.286], [-0.008, 8.886, 5.331], [4.598, 6.206, 5.434], [0.001, 3.541, 5.354], [1.55, 6.22, 5.316], [-1.528, 6.229, 7.134], [1.565, 6.216, 7.182], [-3.04, 3.578, 7.167], [-0.011, 8.89, 7.202], [-4.627, 6.196, 7.275], [0.009, 3.53, 7.251], [3.054, 3.526, 7.343], [4.597, 6.221, 7.404], [1.557, 8.02, 7.719], [0.021, 5.353, 7.701], [-3.044, 5.344, 7.759], [-1.501, 7.96, 7.858], [0.009, 10.609, 7.951], [-1.553, 2.722, 7.923], [1.507, 2.612, 7.977], [3.008, 5.311, 7.976], [1.635, 8.16, 9.524], [-0.114, 5.417, 9.526], [-2.656, 5.31, 9.58], [-1.353, 7.79, 9.754], [0.056, 10.43, 9.893], [2.604, 5.176, 9.893], [1.344, 2.417, 9.933], [-1.529, 3.122, 9.851], [0.258, 8.712, 11.208], [-3.875, 4.199, 11.211], [-4.794, 6.102, 11.231], [2.437, 3.512, 11.243], [-2.819, 6.872, 11.295], [4.422, 4.241, 11.264], [3.455, 6.26, 11.302], [0.428, 4.183, 11.312], [1.301, 6.799, 11.228], [-0.77, 6.062, 11.375], [-0.615, 1.577, 11.34], [1.267, 8.386, 12.685], [-0.798, 3.118, 12.68], [-3.864, 5.735, 12.709], [3.345, 3.101, 12.712], [4.367, 5.77, 12.707], [0.262, 5.728, 12.74], [3.338, 7.657, 12.814], [0.269, 10.299, 12.792], [-0.757, 7.632, 12.806], [1.299, 2.327, 12.825], [2.337, 4.989, 12.84], [-1.787, 4.994, 12.819], [-1.685, 3.431, 14.202], [0.365, 8.744, 14.21], [-4.77, 6.081, 14.216], [-3.779, 4.194, 14.188], [3.452, 6.11, 14.222], [-0.694, 1.549, 14.182], [2.427, 3.432, 14.223], [-2.752, 6.853, 14.2], [-0.668, 6.083, 14.228], [4.438, 4.206, 14.198], [1.356, 6.859, 14.2], [0.325, 4.19, 14.203], [1.284, 8.41, 15.683], [-3.843, 5.743, 15.682], [4.374, 5.754, 15.684], [3.342, 3.079, 15.682], [-0.764, 3.082, 15.686], [0.262, 5.742, 15.689], [3.358, 7.652, 15.666], [-1.771, 4.983, 15.669], [0.283, 10.302, 15.654], [-0.736, 7.644, 15.658], [1.309, 2.318, 15.648], [2.34, 4.989, 15.653], [0.345, 8.761, 17.146], [-4.785, 6.097, 17.139], [3.423, 6.099, 17.144], [2.393, 3.437, 17.141], [-1.704, 3.435, 17.148], [-0.681, 6.098, 17.15], [4.42, 4.195, 17.149], [-0.699, 1.532, 17.159], [1.35, 6.859, 17.159], [0.323, 4.196, 17.162], [-3.778, 4.192, 17.154], [-2.757, 6.857, 17.152], [1.285, 8.409, 18.615], [-3.848, 5.744, 18.604], [4.362, 5.746, 18.61], [3.334, 3.085, 18.603], [-0.766, 3.082, 18.615], [0.263, 5.749, 18.616], [3.362, 7.644, 18.639], [-1.768, 4.985, 18.644], [0.279, 10.305, 18.634], [-0.745, 7.647, 18.639], [1.306, 2.319, 18.638], [2.338, 4.986, 18.642]]}}, {"contact_face": "(001)", "contact_strains_percent": [4.4, -2.9], "area_angstrom2": 57.4, "formula": "C56B44Cr46Si63", "electron_barrier_eV": 0.97, "hole_barrier_eV": 2.16, "interface_energy_J_per_m2": 3.13, "rough_electron_barrier_at_the_opposite_face_eV": 1.05, "k_mesh": [4, 4, 1], "largest_force_eV_per_angstrom": 0.118, "relaxation_settled": true, "thickest_mixed_layer_angstrom": 0.0, "contact_atoms": 90, "contact_atoms_over_3.6_angstrom_from_the_semiconductors": 58, "structure_from_the_learned_potential": {"lattice_angstrom": [[6.152, 5.327, 0.0], [-7.689, 2.664, 0.0], [4.207, 0.653, 35.333]], "species": ["B", "Cr", "Cr", "B", "Cr", "B", "Cr", "B", "B", "Cr", "Cr", "Cr", "Cr", "Cr", "B", "Cr", "B", "B", "B", "B", "Cr", "Cr", "B", "B", "Cr", "B", "B", "Cr", "Cr", "B", "Cr", "Si", "Si", "Si", "Si", "Si", "Si", "Si", "C", "C", "C", "C", "C", "C", "C", "Si", "Si", "Si", "Si", "Si", "Si", "Si", "C", "C", "C", "C", "C", "C", "C", "Si", "Si", "Si", "Si", "Si", "Si", "Si", "C", "C", "C", "C", "C", "C", "C", "Si", "Si", "Si", "Si", "Si", "Si", "Si", "C", "C", "C", "C", "C", "C", "C", "Si", "Si", "Si", "Si", "Si", "Si", "Si", "C", "C", "C", "C", "C", "C", "C", "Si", "Si", "Si", "Si", "Si", "Si", "Si", "C", "C", "C", "C", "C", "C", "C", "Si", "Si", "Si", "Si", "Si", "Si", "Si", "C", "C", "C", "C", "C", "C", "C", "Si", "Si", "Si", "Si", "Si", "Si", "Si", "C", "C", "C", "C", "C", "C", "C", "Si", "Si", "Si", "Si", "Si", "Si", "Si", "B", "B", "Cr", "Cr", "Cr", "B", "Cr", "B", "Cr", "B", "B", "B", "B", "B", "Cr", "Cr", "Cr", "Cr", "Cr", "B", "B", "Cr", "Cr", "Cr", "B", "Cr", "B", "Cr", "B", "B", "B", "B", "B", "B", "Cr", "Cr", "Cr", "Cr", "Cr", "B", "B", "B", "B", "B", "Cr", "Cr", "Cr", "Cr", "Cr", "B", "B", "B", "B", "B", "Cr", "Cr", "Cr", "Cr", "Cr"], "cartesian_positions_angstrom": [[-3.642, 2.789, -15.432], [-1.572, 3.569, -15.415], [-2.494, 0.904, -15.409], [-2.752, 5.449, -15.405], [-5.891, 3.558, -15.394], [1.624, 5.454, -15.403], [-0.669, 6.215, -15.39], [-0.258, 0.113, -15.39], [0.689, 2.779, -15.387], [2.73, 3.568, -15.38], [-4.788, 1.688, -14.044], [0.519, 4.37, -14.034], [-3.876, 4.309, -13.985], [-0.423, 1.684, -13.974], [-2.7, 2.462, -13.979], [4.751, 4.354, -13.963], [-1.862, 5.118, -13.937], [-6.982, 2.44, -13.904], [1.678, 2.436, -13.867], [2.558, 5.147, -13.858], [-1.518, 3.518, -12.658], [-2.347, 0.967, -12.606], [5.889, 5.418, -12.493], [-2.892, 5.375, -12.488], [-0.813, 6.16, -12.531], [0.642, 2.764, -12.475], [-3.716, 2.714, -12.484], [-5.87, 3.496, -12.398], [2.691, 3.611, -12.372], [0.329, 4.37, -12.035], [1.532, 6.074, -12.023], [6.12, 5.325, -10.475], [-3.044, 5.285, -10.473], [1.46, 2.672, -10.411], [-1.541, 2.722, -10.395], [-4.543, 2.684, -10.393], [3.107, 5.323, -10.373], [0.007, 5.279, -10.228], [-6.158, 3.539, -9.883], [3.077, 3.526, -9.868], [-1.549, 6.218, -9.806], [-1.525, 0.908, -9.781], [1.557, 6.223, -9.738], [-3.075, 3.573, -9.703], [-0.002, 3.52, -9.62], [-6.153, 3.548, -7.915], [3.067, 3.545, -7.915], [-1.537, 0.896, -7.879], [-1.544, 6.22, -7.882], [-3.073, 3.569, -7.846], [1.554, 6.225, -7.855], [0.003, 3.541, -7.791], [4.602, 4.437, -7.286], [-0.0, 7.11, -7.276], [-4.631, 4.446, -7.274], [0.008, 1.752, -7.244], [-3.067, 1.786, -7.245], [1.555, 4.445, -7.246], [-1.54, 4.456, -7.228], [0.004, 1.765, -5.345], [1.548, 4.443, -5.346], [-4.621, 4.444, -5.36], [4.609, 4.439, -5.364], [-3.072, 1.78, -5.347], [-1.539, 4.449, -5.339], [0.0, 7.108, -5.358], [-6.148, 3.55, -4.723], [3.079, 3.551, -4.725], [-3.08, 3.557, -4.726], [-1.538, 6.225, -4.727], [-1.539, 0.884, -4.726], [0.003, 3.55, -4.728], [1.538, 6.219, -4.727], [-6.152, 3.552, -2.832], [3.076, 3.552, -2.832], [-3.076, 3.552, -2.832], [-1.538, 6.215, -2.832], [-1.538, 0.888, -2.832], [0.0, 3.552, -2.832], [1.538, 6.215, -2.832], [-4.614, 2.664, -2.209], [-3.076, 5.327, -2.209], [-1.538, 2.664, -2.209], [0.0, 5.327, -2.209], [0.0, 0.0, -2.209], [1.538, 2.664, -2.209], [3.076, 5.327, -2.209], [-4.614, 2.664, -0.315], [-3.076, 5.327, -0.315], [-1.538, 2.664, -0.315], [0.0, 5.327, -0.315], [0.0, 0.0, -0.315], [1.538, 2.664, -0.315], [3.076, 5.327, -0.315], [-6.152, 3.552, 0.315], [3.076, 3.552, 0.315], [-3.076, 3.552, 0.315], [-1.538, 6.215, 0.315], [-1.538, 0.888, 0.315], [0.0, 3.552, 0.315], [1.538, 6.215, 0.315], [-6.152, 3.552, 2.203], [3.076, 3.552, 2.203], [-3.076, 3.552, 2.203], [-1.538, 6.215, 2.203], [-1.538, 0.888, 2.203], [0.0, 3.552, 2.203], [1.538, 6.215, 2.203], [0.0, 1.776, 2.826], [1.538, 4.44, 2.826], [-4.614, 4.44, 2.826], [4.614, 4.44, 2.826], [-3.076, 1.776, 2.826], [-1.538, 4.44, 2.826], [0.0, 7.103, 2.826], [0.01, 1.782, 4.7], [1.539, 4.443, 4.706], [-4.603, 4.437, 4.71], [4.626, 4.438, 4.718], [-3.083, 1.78, 4.724], [-1.554, 4.443, 4.733], [-0.014, 7.089, 4.728], [-6.138, 3.544, 5.328], [3.086, 3.554, 5.328], [-3.089, 3.546, 5.401], [-1.551, 6.205, 5.43], [-1.525, 0.896, 5.324], [-0.005, 3.561, 5.317], [1.526, 6.212, 5.365], [-1.508, 0.923, 7.18], [-0.01, 3.562, 7.176], [-6.112, 3.557, 7.191], [3.086, 3.552, 7.193], [1.505, 6.2, 7.248], [-3.094, 3.532, 7.323], [-1.557, 6.188, 7.382], [1.541, 2.688, 7.741], [3.105, 5.349, 7.764], [0.027, 0.043, 7.832], [-1.517, 2.668, 7.841], [0.008, 5.28, 7.95], [-4.636, 2.611, 7.954], [-3.163, 5.305, 7.986], [3.222, 5.469, 9.566], [1.336, 2.836, 9.578], [-7.25, 3.01, 9.617], [-1.195, 2.639, 9.728], [-3.64, 5.158, 9.919], [0.038, 4.947, 9.915], [-4.799, 2.364, 9.925], [1.449, 6.009, 11.156], [-3.719, 3.495, 11.196], [2.643, 4.132, 11.229], [-2.656, 1.588, 11.264], [-5.829, 4.114, 11.3], [-0.47, 0.823, 11.301], [-1.776, 4.307, 11.316], [-2.794, 6.247, 11.314], [-0.664, 6.887, 11.32], [1.498, 3.077, 12.637], [2.448, 5.729, 12.657], [-7.093, 3.13, 12.694], [-2.78, 3.119, 12.696], [-1.855, 5.804, 12.722], [0.355, 4.985, 12.729], [-4.839, 2.314, 12.74], [-0.592, 2.348, 12.76], [-3.942, 5.004, 12.778], [4.663, 5.008, 12.784], [0.574, 3.429, 14.122], [1.491, 6.083, 14.136], [2.626, 4.204, 14.147], [-1.674, 4.222, 14.154], [-2.596, 1.551, 14.156], [-3.741, 3.434, 14.16], [1.714, 1.548, 14.157], [-0.351, 0.79, 14.165], [-0.74, 6.881, 14.167], [-2.818, 6.11, 14.18], [1.533, 3.101, 15.588], [2.457, 5.761, 15.591], [-1.842, 5.766, 15.61], [-2.768, 3.102, 15.601], [-7.072, 3.104, 15.603], [-3.918, 4.992, 15.603], [4.692, 4.996, 15.605], [0.384, 4.988, 15.585], [-0.537, 2.334, 15.595], [-4.84, 2.324, 15.592], [0.56, 3.442, 17.033], [1.48, 6.103, 17.037], [-2.825, 6.104, 17.052], [-3.748, 3.439, 17.047], [-0.361, 0.776, 17.042], [-1.675, 4.213, 17.053], [-0.748, 6.878, 17.049], [2.634, 4.214, 17.036], [1.713, 1.551, 17.039], [-2.597, 1.548, 17.044], [1.542, 3.103, 18.473], [2.452, 5.767, 18.485], [-1.843, 5.767, 18.495], [-2.772, 3.095, 18.494], [-7.067, 3.101, 18.486], [-3.919, 4.993, 18.497], [4.695, 4.995, 18.486], [0.382, 4.994, 18.478], [-0.536, 2.326, 18.468], [-4.845, 2.329, 18.488]]}, "structure_relaxed_in_r2scan": {"lattice_angstrom": [[6.152, 5.327, 0.0], [-7.689, 2.664, 0.0], [4.232, 0.653, 35.379]], "species": ["B", "Cr", "Cr", "B", "Cr", "B", "Cr", "B", "B", "Cr", "Cr", "Cr", "Cr", "Cr", "B", "Cr", "B", "B", "B", "B", "Cr", "Cr", "B", "B", "Cr", "B", "B", "Cr", "Cr", "B", "Cr", "Si", "Si", "Si", "Si", "Si", "Si", "Si", "C", "C", "C", "C", "C", "C", "C", "Si", "Si", "Si", "Si", "Si", "Si", "Si", "C", "C", "C", "C", "C", "C", "C", "Si", "Si", "Si", "Si", "Si", "Si", "Si", "C", "C", "C", "C", "C", "C", "C", "Si", "Si", "Si", "Si", "Si", "Si", "Si", "C", "C", "C", "C", "C", "C", "C", "Si", "Si", "Si", "Si", "Si", "Si", "Si", "C", "C", "C", "C", "C", "C", "C", "Si", "Si", "Si", "Si", "Si", "Si", "Si", "C", "C", "C", "C", "C", "C", "C", "Si", "Si", "Si", "Si", "Si", "Si", "Si", "C", "C", "C", "C", "C", "C", "C", "Si", "Si", "Si", "Si", "Si", "Si", "Si", "C", "C", "C", "C", "C", "C", "C", "Si", "Si", "Si", "Si", "Si", "Si", "Si", "B", "B", "Cr", "Cr", "Cr", "B", "Cr", "B", "Cr", "B", "B", "B", "B", "B", "Cr", "Cr", "Cr", "Cr", "Cr", "B", "B", "Cr", "Cr", "Cr", "B", "Cr", "B", "Cr", "B", "B", "B", "B", "B", "B", "Cr", "Cr", "Cr", "Cr", "Cr", "B", "B", "B", "B", "B", "Cr", "Cr", "Cr", "Cr", "Cr", "B", "B", "B", "B", "B", "Cr", "Cr", "Cr", "Cr", "Cr"], "cartesian_positions_angstrom": [[-3.643, 2.767, -15.46], [-1.574, 3.553, -15.446], [-2.507, 0.883, -15.442], [-2.758, 5.423, -15.442], [-5.9, 3.542, -15.414], [1.601, 5.438, -15.435], [-0.678, 6.209, -15.416], [-0.263, 0.092, -15.414], [0.68, 2.75, -15.412], [2.727, 3.546, -15.404], [-4.788, 1.679, -14.071], [0.507, 4.34, -14.061], [-3.872, 4.29, -14.0], [-0.436, 1.655, -13.992], [-2.701, 2.448, -13.992], [4.743, 4.313, -14.016], [-1.875, 5.096, -13.972], [-7.0, 2.437, -13.913], [1.666, 2.409, -13.895], [2.554, 5.119, -13.901], [-1.508, 3.518, -12.676], [-2.372, 0.928, -12.682], [5.865, 5.39, -12.492], [-2.875, 5.386, -12.499], [-0.769, 6.133, -12.652], [0.643, 2.743, -12.492], [-3.7, 2.686, -12.502], [-5.856, 3.482, -12.476], [2.702, 3.591, -12.447], [0.388, 4.364, -12.057], [1.567, 6.083, -11.967], [6.116, 5.322, -10.48], [-3.05, 5.299, -10.486], [1.467, 2.667, -10.415], [-1.54, 2.717, -10.419], [-4.555, 2.703, -10.41], [3.13, 5.326, -10.358], [-0.008, 5.269, -10.26], [-6.163, 3.539, -9.847], [3.074, 3.528, -9.842], [-1.552, 6.22, -9.783], [-1.512, 0.915, -9.751], [1.554, 6.226, -9.756], [-3.076, 3.579, -9.72], [0.001, 3.514, -9.619], [-6.156, 3.55, -7.904], [3.065, 3.548, -7.904], [-1.534, 0.903, -7.87], [-1.544, 6.221, -7.88], [-3.077, 3.569, -7.861], [1.549, 6.228, -7.868], [0.002, 3.543, -7.794], [4.603, 4.441, -7.269], [0.001, 7.109, -7.266], [-4.629, 4.446, -7.261], [0.009, 1.76, -7.224], [-3.073, 1.789, -7.244], [1.552, 4.452, -7.24], [-1.541, 4.454, -7.226], [0.004, 1.768, -5.34], [1.548, 4.447, -5.348], [-4.622, 4.445, -5.358], [4.609, 4.44, -5.36], [-3.075, 1.782, -5.35], [-1.541, 4.449, -5.343], [0.0, 7.109, -5.358], [-6.149, 3.55, -4.717], [3.077, 3.552, -4.72], [-3.08, 3.558, -4.722], [-1.538, 6.224, -4.723], [-1.541, 0.887, -4.72], [0.002, 3.554, -4.722], [1.537, 6.221, -4.722], [-6.152, 3.552, -2.832], [3.076, 3.552, -2.832], [-3.076, 3.552, -2.832], [-1.538, 6.215, -2.832], [-1.538, 0.888, -2.832], [0.0, 3.552, -2.832], [1.538, 6.215, -2.832], [-4.614, 2.664, -2.209], [-3.076, 5.327, -2.209], [-1.538, 2.664, -2.209], [0.0, 5.327, -2.209], [0.0, 0.0, -2.209], [1.538, 2.664, -2.209], [3.076, 5.327, -2.209], [-4.614, 2.664, -0.315], [-3.076, 5.327, -0.315], [-1.538, 2.664, -0.315], [0.0, 5.327, -0.315], [0.0, 0.0, -0.315], [1.538, 2.664, -0.315], [3.076, 5.327, -0.315], [-6.152, 3.552, 0.315], [3.076, 3.552, 0.315], [-3.076, 3.552, 0.315], [-1.538, 6.215, 0.315], [-1.538, 0.888, 0.315], [0.0, 3.552, 0.315], [1.538, 6.215, 0.315], [-6.152, 3.552, 2.203], [3.076, 3.552, 2.203], [-3.076, 3.552, 2.203], [-1.538, 6.215, 2.203], [-1.538, 0.888, 2.203], [0.0, 3.552, 2.203], [1.538, 6.215, 2.203], [0.0, 1.776, 2.826], [1.538, 4.44, 2.826], [-4.614, 4.44, 2.826], [4.614, 4.44, 2.826], [-3.076, 1.776, 2.826], [-1.538, 4.44, 2.826], [0.0, 7.103, 2.826], [0.004, 1.785, 4.706], [1.536, 4.447, 4.708], [-4.608, 4.443, 4.714], [4.62, 4.443, 4.722], [-3.085, 1.786, 4.728], [-1.557, 4.448, 4.733], [-0.016, 7.098, 4.729], [-6.143, 3.552, 5.332], [3.082, 3.561, 5.326], [-3.093, 3.555, 5.394], [-1.554, 6.212, 5.418], [-1.531, 0.9, 5.329], [-0.009, 3.567, 5.311], [1.521, 6.219, 5.355], [-1.517, 0.938, 7.198], [-0.004, 3.569, 7.173], [-6.116, 3.574, 7.206], [3.078, 3.562, 7.2], [1.504, 6.216, 7.241], [-3.096, 3.546, 7.32], [-1.562, 6.202, 7.364], [1.543, 2.701, 7.746], [3.091, 5.36, 7.761], [0.02, 0.057, 7.838], [-1.516, 2.688, 7.835], [0.001, 5.295, 7.929], [-4.638, 2.625, 7.953], [-3.158, 5.324, 7.976], [3.144, 5.49, 9.571], [1.317, 2.868, 9.594], [-7.256, 2.934, 9.628], [-1.2, 2.7, 9.714], [-3.585, 5.18, 9.901], [-0.03, 4.992, 9.873], [-4.783, 2.367, 9.919], [1.458, 5.992, 11.186], [-3.712, 3.492, 11.213], [2.7, 4.105, 11.252], [-2.607, 1.577, 11.261], [-5.827, 4.097, 11.295], [-0.437, 0.783, 11.313], [-1.782, 4.309, 11.335], [-2.8, 6.229, 11.357], [-0.622, 6.856, 11.33], [1.51, 3.054, 12.62], [2.47, 5.715, 12.654], [-7.067, 3.098, 12.697], [-2.778, 3.099, 12.697], [-1.835, 5.789, 12.742], [0.371, 4.95, 12.729], [-4.816, 2.282, 12.76], [-0.562, 2.316, 12.775], [-3.922, 4.98, 12.813], [4.688, 4.987, 12.817], [0.593, 3.406, 14.13], [1.506, 6.053, 14.145], [2.637, 4.192, 14.136], [-1.667, 4.201, 14.181], [-2.584, 1.536, 14.163], [-3.723, 3.41, 14.183], [1.719, 1.537, 14.154], [-0.326, 0.764, 14.178], [-0.712, 6.861, 14.186], [-2.794, 6.091, 14.207], [1.546, 3.082, 15.597], [2.474, 5.737, 15.601], [-1.828, 5.75, 15.632], [-2.754, 3.08, 15.62], [-7.054, 3.086, 15.62], [-3.917, 4.968, 15.602], [4.707, 4.97, 15.607], [0.394, 4.966, 15.575], [-0.529, 2.307, 15.594], [-4.829, 2.297, 15.585], [0.568, 3.423, 17.042], [1.486, 6.087, 17.047], [-2.819, 6.09, 17.07], [-3.742, 3.422, 17.062], [-0.353, 0.758, 17.058], [-1.663, 4.198, 17.071], [-0.736, 6.862, 17.065], [2.646, 4.201, 17.052], [1.731, 1.535, 17.054], [-2.58, 1.534, 17.054], [1.559, 3.081, 18.486], [2.468, 5.751, 18.496], [-1.829, 5.747, 18.512], [-2.758, 3.076, 18.51], [-7.055, 3.078, 18.504], [-3.908, 4.963, 18.531], [4.692, 4.976, 18.524], [0.383, 4.968, 18.505], [-0.537, 2.305, 18.494], [-4.837, 2.303, 18.525]]}}], "notes_on_the_results": {"notes": ["the search could add or remove atoms at the chemical potentials given, as if from a reservoir, and the interface energy includes what that gained; had the two crystals been their only source, with pure elements left over, the same cells would give 3.54 J/m², or less if those elements reacted in turn"]}, "run_times": ["structure search with the learned potential PET-MAD, 7 runs (124 to 281 atoms): 697 to 1,919 s each on 16 vCPUs (AMD EPYC, Intel Xeon).", "r²SCAN relaxation in our DFT code, 2 runs (209 to 243 atoms): 145 to 463 s each on 16 vCPUs (AMD EPYC).", "r²SCAN single point in our DFT code (243 atoms): 1,758 s on 16 vCPUs (AMD EPYC).", "r²SCAN single point in our DFT code (209 atoms): 190 s on 16 vCPUs (AMD EPYC)."]}